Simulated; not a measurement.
{"defect": "a dangling bond on Si, backed by three C", "passivant": "SH", "place": "0.9 Å into the 4H-SiC from interface 1, the Si face, (0001), of 4H-SiC under Al₂O₃", "stack": "Al₂O₃ on 4H-SiC(0001)", "series": ["one dangling bond's passivants (at H151, a dangling bond on Si, backed by three C) in a stack of Al₂O₃ on 4H-SiC(0001), by the passivant", "SH on the dangling bonds in a stack of Al₂O₃ on 4H-SiC(0001)"], "model": "The clean cell has 285 atoms and is 11.1 × 11.1 Å in the plane. It repeats 12 Å of 4H-SiC and 12 Å of amorphous Al₂O₃, with no vacuum. The cell is a periodic stack of 12 Å of 4H-SiC(0001), at its own r²SCAN lattice in the plane, and 12 Å of amorphous Al₂O₃, of about 3.1 g/cm³. The channel's two faces have 13 Si–O, 7 C–Al, 6 C–O, 2 C–H and 2 Si–H bonds. The film has just enough oxygen to close every shell. The learned potentials NEP89 and PET-MAD melted the film and cooled it over about 90 ps, with restraints that kept the faces' chosen bonds, the layers and a small dipole, and kept it from crystallising. It was chosen from several such quenches for a clean gap and a weak field in the channel, in r²SCAN. r²SCAN made and undid 12 defects in it, to let it settle, and relaxed its atoms and its period. A real interface has many local structures, and this is only one model. The disorder of so small a cell leaves a built-in field of about 0.9 V/nm in the film, in HSE06, which shifts its levels with depth.", "method": "Plane-wave PAW DFT in our DFT code, with waves that fade out about a cutoff of 510 eV and end at 561, the one k-point (¼, ¼, ¼) and 0.01 eV of Gaussian smearing. The meta-GGA r²SCAN and the screened hybrid HSE06 each relaxed all the atoms, at a fixed lattice. The learned potential PET-MAD, which knows no charge, relaxed 10 starts of the bare defect and 52 with the passivant, and proposed their forms. Rough neutral single points, and then the relaxed states' orbitals, suggested which charges could be stable with the Fermi level between about -1.6 and 3.8 eV on HSE06's scale below. No charge past ±4 was tried, nor past ±2 in a cell that differs from the clean one only by an O atom or an added H. r²SCAN relaxed the likeliest forms, and any that were built by rule, with the charge +1, 0 or −1 when bare and +3, +2, +1 or 0 with the passivant. In each charge that the passivated one held, it also relaxed any new form among the lowest two that another learned potential found from those forms and 32 or more distortions. For the passivated defect that search had two rounds, whose starts and forms are counted together, repeats included. The second had more and other distortions, and handed up to twice as many forms to r²SCAN. HSE06 relaxed the lowest of them, and further starts. Each charge's lowest state was then solved again with a free spin and a search for lower electronic states. A charge counts only if it stays at the defect, and its periodic images are removed by this study's own solution of Komsa and Pasquarello's model for layered dielectrics. The single points are only of the charges that HSE06 holds. So small a cell can't show a shallow level. A layer's band edges are calculated apart, in the same functional on a k-mesh, and lined up by the potential at its inner atoms. They are the bulk material's, and lack a thin layer's confinement, though a monolayer's are those of the lone sheet. A crystal's have r²SCAN's shift from spin–orbit coupling, which nothing else has, and a glass's lie in the tails of its bands. No energy has vibrations or temperature.", "known_errors": "Against 10 measured activation energies of H₂'s reaction with dangling bonds and of the H's loss, with zero-point terms, HSE06 was 0.35 eV off on average (16% of their size). That missed our marks, but beat predicting no change between like cases. The others' mean misses were: HISS 0.36 eV (17%), r²SCAN 0.39 eV (18%). At the Si and Ge of a channel, its barriers counted from H₂ in the gas were on average 0.33 eV too low (21%), and its energies to free an H atom 0.48 eV too high (18%). Some of the measured barriers count from H₂ dissolved in the oxide, which could move that first error by 0.1 eV (6%) either way. Those are all in Si, SiGe, SiC or SiO₂, and no other material's, passivant's or step's energy was checked. r²SCAN's anharmonic X–H stretches were on average 2.6% from 12 measured ones, some of them on free surfaces. That failed our check, as it did no better between like cases than predicting no change. Against 10 measured levels of dangling bonds at Si and SiC under SiO₂, HSE06 was 0.58 eV off on average (28% of the gap). That failed our check, as it did no better between like cases than predicting no change. On Si its +1/0 levels were on average 0.31 eV too low (28%), and its 0/−1 levels 0.13 eV too high (12%). On SiC those of a C adatom over a second-layer C, which may not be the measured centre, were 2.01 eV too high (62%). On the hollow site, which was tried afterwards, its +1/0 level was 0.43 eV too low (13%), and its 0/−1 level 0.92 eV too high (28%). Against 46 measured levels of main-group defects in bulk crystals, placed in the middle of such stacks' channels, HSE06 gave a value for 43, and was 0.13 eV off on average (7% of the gap). That missed our marks, but beat predicting no change between like cases. Against 24 measured levels of transition metals placed likewise, HSE06 was 0.18 eV off on average (13% of the gap). That passed our check. Against 9 measured levels in insulators, which are less surely assigned, HSE06 gave a value for 7, and was 0.54 eV off on average (8% of the insulator's calculated gap), mostly too low. That missed our marks, but beat predicting no change between like cases. Against 36 measured valence offsets at insulators, HSE06 was 0.73 eV off on average (36% of their size), mostly too low. That missed our marks, but beat predicting no change between like cases. HSE06's isotropic hyperfine couplings were a median of 22% from 9 measured ones. That missed our marks, but beat predicting no change between like cases. This stack's HSE06 barrier for holes from 4H-SiC into amorphous Al₂O₃, at its (0001) face, is 0.25 eV (14%) under one laboratory's measurement. This stack's HSE06 barrier for electrons from 4H-SiC into amorphous Al₂O₃, at its (0001) face, is 0.89 eV (57%) under one laboratory's measurement. A 4×4 k-mesh moved r²SCAN's formation energies of seven defects by up to 0.03 eV (about 1%) in a stack on Si that is 12 Å wide, and a Si vacancy's by 0.18 eV (about 5%) in one of 11 Å. The search for forms had one round unless the method says two, and it can miss a lower one, above all in a glass. After one round, a harder search put some charge over 0.1 eV lower in r²SCAN in 18 of 70 random defects, by 0.55 eV on average (19% of those formation energies) and up to 1.3. After two, a third round did so in 8 of 50 others, by 0.47 eV on average (23% of those formation energies) and up to 1.0. A state with fewer than two unpaired electrons had our DFT code's light search for lower electronic states, and its standard one lowered none of 180 such states. In 139 defects, VASP's r²SCAN levels on the same structures differed by 0.02 eV on average (0.8% of the first layer's HSE06 gap). In 73 cases drawn at random, a wider search from another seed found a passivated form over 0.1 eV lower in r²SCAN for 21, by up to 3.44 eV (74% of its binding energy). In 69 cases, VASP's r²SCAN binding energy on the same structures differed by 0.03 eV on average (0.5%).", "notes": ["The stack was built round an H atom at this site, so a larger passivant may have less room than one that was there as the insulator grew.", "In each charge the search preferred forms in which the passivant stays as a cap on that atom. One with other bonds can be lower.", "In HSE06 the passivant isn't only a cap, as it also bonds to other atoms: in charge +2, O213; in charge +1, Al200; in charge 0, Al200 and Al264. Such a charge's energies aren't those of one bond.", "In HSE06's charge +2 the group has come apart, as H287 has left it.", "In HSE06's charge +1 the group has come apart, as H287 has left it.", "Where a charge has rebonded, that goes into its binding and reaction energies too.", "With the passivant: In HSE06's charge +2 and +1 every held start rebonded, so that the defect left the site at which it was made, or spread into the glass. A level to a charge that stayed includes that rearrangement, which needn't be undone when the carrier returns.", "With the passivant: In r²SCAN charge 0 lies 0.16 eV lower, by its relaxation alone, once the defect has moved to a site nearby, which isn't counted here.", "With the passivant: The defect may have further levels in its own layer's wider gap, since a charge whose orbital lies in the bands of 4H-SiC can't be kept on it here.", "With the passivant: In charge +2 it lies 0.4 Å into the amorphous Al₂O₃ from interface 1, the Si face, (0001), of 4H-SiC under Al₂O₃.", "With the passivant: In charge +1 it lies 0.3 Å into the amorphous Al₂O₃ from interface 1, the Si face, (0001), of 4H-SiC under Al₂O₃.", "With the passivant: In charge 0 it lies 0.3 Å into the amorphous Al₂O₃ from interface 1, the Si face, (0001), of 4H-SiC under Al₂O₃."], "conventions": "Edges, levels and orbitals count from each functional's own valence edge of 4H-SiC, where that layer comes nearest to the bare defect. A built-in field makes that edge vary with depth, which moves any energy that changes the charge. A binding energy is what it takes to remove the passivant, and a reaction energy is negative where passivation gives energy off. A solid element has its r²SCAN structure, a dense k-mesh, and no spin unless it's Cr, Mn, Fe, Co or Ni. An energy at an edge or at mid-gap has the Fermi level there in 4H-SiC, and each defect in its lowest held charge. Atoms keep their numbers in the clean stack, added ones follow those, and z runs across the layers. Each near atom is at its periodic image nearest the defect, so a bond may cross the cell's edge. An IAO charge is an atom's charge in our DFT code's intrinsic atomic orbitals.", "band_edges_eV": {"HSE06": {"4H-SiC": {"valence": 0.0, "conduction": 3.13}, "amorphous Al₂O₃": {"valence": -1.6, "conduction": 3.84}}, "HISS": {"4H-SiC": {"valence": 0.0, "conduction": 3.67}, "amorphous Al₂O₃": {"valence": -1.91, "conduction": 4.59}}, "TASK": {"4H-SiC": {"valence": 0.0, "conduction": 2.96}, "amorphous Al₂O₃": {"valence": -1.37, "conduction": 4.75}}, "r²SCAN": {"4H-SiC": {"valence": 0.0, "conduction": 2.6}, "amorphous Al₂O₃": {"valence": -1.2, "conduction": 3.17}}, "G₀W₀ from HSE06, in the bulk crystal, on HSE06's scale, with no like correction to the defect's levels": {"known_error": "G₀W₀'s edges aren't shown to be better than the hybrids'. It has no vertex terms or vibrations, its gap of Si is 1.41 eV, or 26% over the 1.12 measured at room temperature, and a start from r²SCAN made seven crystals' gaps 6 to 15% narrower.", "4H-SiC": {"valence": -0.68, "conduction": 3.01}}}, "binding_energy_eV": {"against a free SH radical": {"with both in charge +1": {"HSE06": 0.25, "HISS": 0.21, "r²SCAN": 0.43}, "with both in charge 0": {"HSE06": 1.3, "HISS": 1.38, "r²SCAN": 1.36}, "at the valence edge": {"HSE06": 0.97, "HISS": 1.24, "r²SCAN": 0.55}, "at mid-gap": {"HSE06": 1.22, "HISS": 1.25, "r²SCAN": 1.36}, "at the conduction edge": {"HSE06": 0.69, "HISS": 0.71, "r²SCAN": 0.88}}}, "reaction_energy_at_mid-gap_eV": {"exchanging atoms with orthorhombic S₈ and H₂ molecules": {"HSE06": 0.13, "HISS": -0.02, "r²SCAN": 0.08}, "from H₂S, giving off 1/2 H₂": {"HSE06": 0.56, "HISS": 0.48, "r²SCAN": 0.36}}, "effect on the gap of 4H-SiC": {"bare, it has a deep level in the gap; with the passivant, it has a deep level in the gap, with a charge that has rebonded": ["HSE06", "HISS", "TASK", "r²SCAN"]}, "lowest_held_charges_as_the_Fermi_level_rises_through_that_gap": {"bare": {"HSE06": ["+1", "0", "−1"], "HISS": ["+1", "0", "−1"], "TASK": ["+1", "0", "−1"], "r²SCAN": ["+1", "0", "−1"]}, "passivated": {"HSE06": ["+2", "0"], "HISS": ["+2", "0"], "TASK": ["+2", "0"], "r²SCAN": ["+2", "+1", "0"]}}, "charge_transition_levels_eV": {"bare": {"+1/0": {"HSE06": 1.66, "HISS": 1.97, "TASK": 1.33, "r²SCAN": 1.14}, "0/−1": {"HSE06": 2.52, "HISS": 3.01, "TASK": 2.25, "r²SCAN": 2.12}}, "passivated": {"+2/+1, which are never the lowest together in HSE06": {"HSE06": 0.72, "HISS": 1.03, "TASK": 0.1, "r²SCAN": 0.12}, "+2/0": {"HSE06": 0.66, "HISS": 0.91, "TASK": 0.09, "r²SCAN": 0.17}, "+1/0, which are never the lowest together in HSE06": {"HSE06": 0.61, "HISS": 0.8, "TASK": 0.08, "r²SCAN": 0.22}}}, "agreement_of_the_functionals": {"spread_of_the_binding_energy_at_mid-gap": "0.14 eV, or 11% of HSE06's binding energy", "all_give_the_reaction_with_the_elements_one_sign": false}, "bare_at_mid-gap_in_HSE06": [{"charge": "+1", "net_spin_moment_mu_B": 0, "atoms": [{"atom": "Si136", "bonds_angstrom": {"C133": 1.804, "C121": 1.808, "C122": 1.813}, "bond_angles_degrees": [118.8, 119.0, 119.8], "iao_charge": 1.21, "iao_charge_in_the_clean_stack": 0.94}], "largest_move_of_a_host_atom_angstrom": {"within 5 Å": 0.39, "beyond": 0.1}, "localised_orbitals": [{"eV": 2.63, "spin": "both", "filling": 0.0, "share_on_the_near_atoms": 0.69, "largest_shares": {"Si136": 0.38}}], "included_correction_for_periodic_images_eV": 0.11}], "passivated_in_HSE06": [{"charge": "+2", "net_spin_moment_mu_B": 0, "atoms": [{"atom": "S286", "bonds_angstrom": {"O213": 1.719, "Si136": 2.108}, "bond_angles_degrees": [117.7], "iao_charge": 0.18}, {"atom": "H287", "bonds_angstrom": {"O163": 0.969}, "iao_charge": 0.41}, {"atom": "Si136", "bonds_angstrom": {"C133": 1.846, "C121": 1.85, "C122": 1.879, "S286": 2.108}, "bond_angles_degrees": [88.4, 109.0, 111.6, 113.7, 115.4, 115.5], "iao_charge": 1.01, "iao_charge_in_the_clean_stack": 0.94}, {"atom": "O160", "bonds_angstrom": {"Si145": 1.685, "Al201": 1.958, "Al248": 1.979}, "bond_angles_degrees": [94.6, 120.7, 127.5], "iao_charge": -0.84, "iao_charge_in_the_clean_stack": -0.84}, {"atom": "Al264", "bonds_angstrom": {"O191": 1.751, "O165": 1.769, "O285": 1.774, "O213": 1.867}, "bond_angles_degrees": [87.3, 89.8, 111.1, 114.6, 124.4, 126.8], "iao_charge": 1.36, "iao_charge_in_the_clean_stack": 1.34}, {"atom": "Al201", "bonds_angstrom": {"O181": 1.817, "O202": 1.818, "O161": 1.848, "O163": 1.892, "O160": 1.958}, "iao_charge": 1.29, "iao_charge_in_the_clean_stack": 1.29}, {"atom": "O213", "bonds_angstrom": {"S286": 1.719, "Al264": 1.867, "Al200": 1.887}, "bond_angles_degrees": [90.1, 107.3, 125.6], "iao_charge": -0.73, "iao_charge_in_the_clean_stack": -0.92}], "new_bonds_angstrom": {"Si136–S286": 2.11, "O161–Al201": 1.85, "O163–H287": 0.97, "O213–S286": 1.72}, "broken_bonds_angstrom": {"O160–Al264": 2.55, "Al201–O213": 2.67}, "largest_move_of_a_host_atom_angstrom": {"within 5 Å": 0.53, "beyond": 0.14}, "localised_orbitals": [{"eV": -1.49, "spin": "both", "filling": 1.0, "share_on_the_near_atoms": 0.4, "largest_shares": {"S286": 0.23, "O213": 0.04}}, {"eV": 2.94, "spin": "both", "filling": 0.0, "share_on_the_near_atoms": 0.69, "largest_shares": {"S286": 0.31, "O213": 0.15, "Si136": 0.05}}], "included_correction_for_periodic_images_eV": 0.42}, {"charge": "+1", "net_spin_moment_mu_B": 1, "atoms": [{"atom": "S286", "bonds_angstrom": {"Si136": 2.068, "Al200": 2.587}, "bond_angles_degrees": [155.1], "iao_charge": -0.14}, {"atom": "H287", "bonds_angstrom": {"O163": 0.981}, "iao_charge": 0.38}, {"atom": "Si136", "bonds_angstrom": {"C121": 1.854, "C133": 1.858, "C122": 1.882, "S286": 2.068}, "bond_angles_degrees": [90.7, 109.0, 111.5, 113.5, 114.8, 115.0], "iao_charge": 1.01, "iao_charge_in_the_clean_stack": 0.94}], "new_bonds_angstrom": {"Si136–S286": 2.07, "O161–Al201": 2.03, "O163–H287": 0.98, "Al200–S286": 2.59}, "largest_move_of_a_host_atom_angstrom": {"within 5 Å": 0.36, "beyond": 0.08}, "hirshfeld_spins": {"S286": 0.54, "O213": 0.2}, "hyperfine_couplings_MHz": [{"atom": "S286", "isotope": "S-33", "isotropic": 24.5, "principal_values": [-44.1, -43.5, 160.9]}, {"atom": "O213", "isotope": "O-17", "isotropic": -63.2, "principal_values": [-136.4, -26.7, -26.5]}, {"atom": "C122", "isotope": "C-13", "isotropic": 30.4, "principal_values": [22.8, 23.1, 45.4]}, {"atom": "O152", "isotope": "O-17", "isotropic": -14.5, "principal_values": [-25.6, -8.9, -8.8]}], "localised_orbitals": [{"eV": 1.23, "spin": "down", "filling": 0.0, "share_on_the_near_atoms": 0.92, "largest_shares": {"S286": 0.51, "O213": 0.18}}], "included_correction_for_periodic_images_eV": 0.11}, {"charge": "0", "net_spin_moment_mu_B": 0, "atoms": [{"atom": "S286", "bonds_angstrom": {"H287": 1.338, "Si136": 2.075, "Al264": 2.547, "Al200": 2.59}, "bond_angles_degrees": [72.8, 89.8, 106.4, 108.5, 109.1, 160.4], "iao_charge": -0.05}, {"atom": "H287", "bonds_angstrom": {"S286": 1.338}, "iao_charge": 0.1}, {"atom": "Si136", "bonds_angstrom": {"C133": 1.845, "C121": 1.86, "C122": 1.865, "S286": 2.075}, "bond_angles_degrees": [97.5, 104.7, 105.8, 114.0, 115.5, 116.6], "iao_charge": 1.02, "iao_charge_in_the_clean_stack": 0.94}], "new_bonds_angstrom": {"Si136–S286": 2.07, "Al200–S286": 2.59, "Al264–S286": 2.55, "S286–H287": 1.34}, "largest_move_of_a_host_atom_angstrom": {"within 5 Å": 0.43, "beyond": 0.13}, "included_correction_for_periodic_images_eV": 0.0, "near_atoms_angstrom": {"S286": [-0.2, 0.38, 0.7], "H287": [0.58, -0.7, 0.66], "Si136": [-0.38, 0.33, -1.36], "C122": [1.37, 0.83, -1.77], "C121": [-0.81, -1.44, -1.75], "O152": [2.77, -0.28, 0.57], "Si137": [2.63, -0.39, -1.11], "C133": [-1.71, 1.54, -1.78], "Si140": [0.47, -2.68, -1.1], "O155": [0.44, -2.86, 0.54], "Al264": [-2.4, -0.36, 1.75], "O191": [-1.2, -1.48, 2.53], "O226": [1.05, 0.06, 3.12], "O213": [-1.88, 1.25, 2.44], "Al200": [-0.24, 1.27, 3.13], "O163": [-1.43, 3.08, 0.48], "Al273": [0.54, -1.65, 2.96], "Si107": [1.35, 0.82, -3.65], "Si106": [-0.82, -1.44, -3.64], "C91": [-0.38, 0.31, -4.23], "Si118": [-1.69, 1.55, -3.65]}}], "hydrogen's_vibrations_in_r²SCAN": {"charge": "0", "stretches_with_only_that_bond's_atoms_moving_per_cm": [{"bond": "S286–H287", "length_angstrom": 1.34, "with_H": {"harmonic": 2647, "anharmonic_fundamental": 2533}, "with_D": {"harmonic": 1901, "anharmonic_fundamental": 1842}}]}, "charges_tried_and_not_held_with_the_passivant": {"HSE06": {"+3": "a hole lay in the stack's own filled states, wholly or in part"}, "r²SCAN": {"+3": "a hole lay in the stack's own filled states, wholly or in part"}}, "run_times": ["r²SCAN relaxation in our DFT code, 4 runs (284 to 285 atoms): 49 to 144 s each on 16 vCPUs (AMD EPYC, Intel Xeon).", "search of the defect's forms with the learned potential PET-MAD, 3 runs (284 to 286 atoms): 246 to 498 s each on 16 vCPUs (AMD EPYC).", "r²SCAN single point with a search for lower states in our DFT code, 4 runs (284 to 285 atoms): 80 to 188 s each on 16 vCPUs (AMD EPYC, Intel Xeon).", "r²SCAN rough single points on the proposed forms in our DFT code, 3 runs (284 to 286 atoms): 33 to 89 s each on 16 vCPUs (AMD EPYC, Intel Xeon).", "HSE06 relaxation in our DFT code, 4 runs (284 to 285 atoms): 221 to 498 s each on 16 vCPUs (AMD EPYC, Intel Xeon).", "HSE06 single point with a search for lower states in our DFT code, 4 runs (284 to 285 atoms): 27 to 33 s each on one H200.", "HISS single point with a search for lower states in our DFT code, 4 runs (284 to 285 atoms): 42 to 75 s each on one H200.", "TASK single point with a search for lower states in our DFT code, 4 runs (284 to 285 atoms): 85 to 163 s each on 16 vCPUs (AMD EPYC, Intel Xeon).", "r²SCAN relaxation in our DFT code, 15 runs (285 to 286 atoms): 11 to 28 s each on one H100.", "relaxations with a learned potential, and not DFT, 6 runs (286 atoms): 5 to 21 s each on one shared H100.", "r²SCAN single point with a search for lower states in our DFT code, 4 runs (286 atoms): 13 to 15 s each on one H100.", "HSE06 relaxation in our DFT code, 5 runs (286 atoms): 15 to 61 s each on one H100.", "HSE06 single point with a search for lower states in our DFT code, 3 runs (286 atoms): 29 to 36 s each on one H100.", "HISS single point with a search for lower states in our DFT code, 3 runs (286 atoms): 44 to 70 s each on one H100.", "TASK single point with a search for lower states in our DFT code, 3 runs (286 atoms): 11 to 15 s each on one H100.", "r²SCAN displacements of hydrogen in our DFT code (286 atoms): 316 s on 16 vCPUs (AMD EPYC 9755)."]}